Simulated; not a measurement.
{"formula": "EuPdGe", "space_group": "P2_1/c", "property": "altermagnetism and spin splitting", "method": {"name": "r²SCAN", "program": "dft", "known_error": "Its classing of a given order agreed with a second analysis for all 137 antiferromagnets in our tests, so it is as sure as the calculated order and structure."}, "notes": ["These values belong to the calculated collinear order, which may well not be the real one, and another order would have others.", "The remaining notes are on the crystal's structure and ground state.", "A real form can lie above another if it is made at high pressure or temperature. DFT can also misrank two forms, as r²SCAN puts rutile above anatase, and hcp Co above bcc.", "r²SCAN puts Eu's filled 4f levels too high, which narrows the gap of a compound of divalent Eu or closes it, and its volume can be 5% too small.", "r²SCAN can choose the wrong magnetic order in a metal."], "caution": "The crystal's structure or ground state is in some doubt; see the notes after the results.", "values": {"is_altermagnet": false, "largest_spin_moment_within_a_sphere_μB": 6.77, "best_other_order_less_best_altermagnet_meV_per_magnetic_atom": -4.0}, "structure": {"cell": {"a": 6.149, "b": 6.016, "c": 7.985, "beta": 116.93}, "sites": [["Eu", "4e", 0.2021, 0.1373, 0.379], ["Pd", "4e", 0.393, 0.6014, 0.3137], ["Ge", "4e", 0.2315, 0.6393, 0.5491]], "relaxed_in": "r²SCAN", "starting_structure": "a measured one from the Crystallography Open Database"}, "ground_state": {"method": "r²SCAN", "program": "dft", "energy_above_hull_meV_per_atom": 26, "magnetic_order": "antiferromagnetic", "kind_of_order_is_decided_in_this_method": false}, "notes_on_the_results": {"notes": ["In the calculated order, spins are parallel out to 3.67 Å, and opposed in all of the Eu–Eu pairs at 3.85 Å and in all at 4.12 Å. The real crystal's pattern can be another.", "It isn't an altermagnet, since a translation takes one spin's atoms to the other's, which makes the two spins' bands the same at every k-point. Of the orders that were searched, the best altermagnet lies 4 meV per Eu higher. That compares the best order of each sort on the structure and k-points of the search's rougher runs, and so leaves out what each gains by relaxing.", "The remaining notes are on the crystal's structure and ground state.", "The crystal lies 26 meV per atom above another structure of this formula, one built by analogy with a form of EuAuGe, in space group Imm2.", "The magnetic order is undecided, since the lowest states are too close to rank with confidence."]}}